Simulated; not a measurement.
{"material": "amorphous SiO₂/largely crystalline HfO₂ with an oxide layer of 75% Al and 25% Ti", "family": "dipole layers between amorphous silica and largely crystalline hafnia", "design": {"dopant": "Al", "codopant": "Ti", "share": 25}, "added_cations_1e14_per_cm2": {"Al": 5.44, "Ti": 1.81}, "method": "Learned potentials made this structure. NEP89 quenched the two films, and PET-MAD relaxed them, and then, with every mass set to 25 u, melted the middle of the stack at 5000 K, held it at 3200 K for 4.5 ps, cooled it to 1400 K in 9 ps and then to 100 K, and relaxed it. r²SCAN at 500 eV (PAW, Γ point, dipole correction) then relaxed it for up to 12 steps, towards 0.12 eV/Å. Atoms tagged 0 stayed where the potentials put them, and those tagged 2 moved as one body. The undoped stacks' and crystalline oxides' values were calculated beforehand in the DFT code, with the same PAW files. A threshold shift is the vacuum step of a blank, which is the same stack with a layer of HfO₂, less this stack's.", "check_against_measurements": "This method missed its check: for six elements, differences between mean shifts were 0.32 V off, where 0.25 was allowed and predicting no change gives 0.44. That supports a large change's direction, and not its size. The other quantities are unchecked. Measured with Al alone, in other stacks: +40 mV for each 10¹⁴/cm² (Suarez-Segovia et al., IEEE Electron Device Letters), and +0.12 V for 0.56 nm of its oxide (Zheng et al., IEEE Transactions on Electron Devices, 2022). Measured with Ti alone, in other stacks: about +0.25 V for 1 nm of its oxide (Maeng et al., Applied Physics Letters 96, 082905, 2010).", "limits": "There is no silicon channel, gate metal or fixed charge, and the layer was put at the interface by hand. The potentials have no explicit long-range electrostatics. PET-MAD's energies favour large dipoles more than r²SCAN's do, so it probably exaggerates differences between layers. The slab's free faces can set its gap. The melt's height is fixed by an assumed volume for each oxide, which the added thickness mostly repeats.", "note": "This is one small glass. Its step scatters from glass to glass by 0.6 to 1.2 V, depending on the layer, so only the mean of many is a prediction. A state's shares are as the DFT code divides it among the atoms, and another division would give other shares.", "zero_of_the_shifts": "The blank only adds HfO₂ to HfO₂, which should shift nothing, yet its vacuum step lies 0.26 ± 0.05 V from that of the stack with no layer, for an unknown cause. So the zero of these shifts is unsure by about that much, and those from the blank were mostly more negative than the measured ones.", "threshold_shift_of_all_cells_V": {"mean": 0.167, "standard_error": 0.069, "cells": 128, "mean_from_the_stack_with_no_layer": 0.431}, "r2SCAN": {"vacuum_step_hafnia_less_silica_eV": -1.139, "slab_gap_eV": 2.772, "highest_filled_state_shares": {"O": 0.95, "Si": 0.0, "Hf": 0.02, "Al": 0.03, "Ti": 0.0}, "lowest_empty_state_shares": {"O": 0.19, "Si": 0.0, "Hf": 0.04, "Al": 0.0, "Ti": 0.76}, "threshold_shift_V": 0.141, "largest_force_left_eV_per_angstrom": 0.117, "dopants": {"Al": {"effective_coordination_number": 4.23, "oxygen_bond_angstrom": 1.804, "share_of_its_oxygens_on_Si": 0.45, "share_of_its_oxygens_on_Hf": 0.45}, "Ti": {"effective_coordination_number": 3.84, "oxygen_bond_angstrom": 1.832, "share_of_its_oxygens_on_Si": 0.5, "share_of_its_oxygens_on_Hf": 0.38}}, "Si_O_Si_bridges": 39, "oxygens_on_one_Si": 18, "O_O_bonds": 0}, "structure_from_the_learned_potentials": {"cell_angstrom": [10.5, 10.5, 29.0], "elements": "O O Si Si Si Si O Si O O O Si O O O O O O O O Si Si Si Si O O O O O O O Si O O O O O O Si O Si O O O Si Si Si Si O O Si Si Si O O O Si O O O O O O Si Si Si O O O O O O Hf O O O Hf O Hf O O Hf Hf O Hf O O O O Hf O Hf Hf O O O O O O O O O O O O O O O O Hf O O Hf Hf O Hf O O O O Hf Hf Hf O Hf Hf Hf Hf O O O O O O Hf O O O O Hf Hf O O Hf O Al Ti O O Al O Al O O Ti O O Al Al O O Al O O O", "tags": "010000111110011101010010010000100010011011011011111011111011000100110000112111222221222122211122112221212111111212222112121212211211222112112121111111111111111111111", "positions_angstrom": [[1.488, 1.186, 7.145], [3.679, 1.434, 10.121], [5.208, 3.607, 6.489], [2.001, 6.512, 8.71], [0.108, 1.765, 7.839], [2.524, 10.424, 6.919], [7.204, 10.102, 11.114], [10.283, 9.753, 11.941], [3.504, 3.529, 11.46], [2.993, 1.219, 12.75], [7.336, 3.739, 17.967], [10.142, 4.735, 8.139], [2.964, 9.984, 8.438], [0.136, 1.345, 14.321], [4.503, 9.555, 10.445], [8.174, 7.563, 10.739], [0.076, 7.246, 5.345], [9.061, 4.098, 16.092], [6.92, 10.474, 6.357], [3.03, 3.558, 14.102], [5.449, 0.636, 6.691], [6.545, 5.991, 6.63], [5.413, 6.063, 11.813], [3.738, 6.014, 6.354], [5.057, 3.62, 8.105], [6.705, 3.783, 10.108], [7.717, 6.801, 5.874], [5.443, 2.107, 6.012], [2.614, 6.814, 5.521], [1.752, 9.341, 5.987], [2.171, 7.146, 10.173], [5.653, 4.68, 9.168], [9.348, 0.839, 7.33], [1.266, 7.563, 7.714], [5.274, 9.805, 13.042], [9.539, 5.99, 7.319], [3.376, 6.123, 7.939], [3.196, 8.194, 12.369], [8.28, 3.728, 10.35], [9.103, 8.836, 6.46], [4.6, 8.86, 11.893], [0.35, 1.775, 9.419], [10.342, 3.314, 7.359], [9.659, 9.599, 10.45], [8.322, 6.367, 11.825], [9.23, 7.217, 6.274], [3.881, 1.997, 11.631], [4.259, 0.332, 16.176], [4.916, 5.505, 10.345], [8.895, 4.231, 8.986], [0.02, 2.04, 10.974], [4.172, 0.146, 9.316], [1.922, 7.417, 11.756], [9.024, 4.939, 11.252], [8.857, 2.35, 10.977], [0.724, 8.427, 12.08], [0.44, 6.83, 16.981], [7.96, 9.428, 8.554], [0.686, 3.367, 11.578], [5.489, 1.792, 12.081], [6.523, 4.466, 6.063], [3.907, 4.44, 5.926], [3.986, 0.092, 6.171], [8.144, 9.163, 10.169], [1.427, 7.761, 6.097], [8.323, 10.082, 7.128], [6.931, 5.691, 12.276], [5.597, 7.644, 11.645], [5.176, 6.732, 6.164], [1.083, 5.178, 8.75], [6.45, 5.825, 8.281], [5.37, 0.556, 8.311], [5.678, 9.777, 18.462], [10.224, 4.174, 13.987], [7.47, 4.297, 21.832], [0.329, 6.562, 15.427], [8.838, 0.076, 17.814], [9.47, 6.394, 12.985], [7.471, 8.078, 23.211], [0.475, 6.831, 21.63], [3.97, 4.303, 21.842], [5.721, 5.414, 22.116], [3.968, 8.081, 23.217], [5.77, 8.299, 19.881], [5.721, 0.17, 22.124], [0.47, 4.302, 21.842], [9.22, 1.532, 23.604], [4.664, 3.523, 19.02], [2.219, 1.537, 23.611], [3.97, 2.833, 23.235], [5.72, 1.534, 23.602], [2.51, 4.524, 18.28], [7.358, 7.094, 19.54], [8.835, 5.666, 19.848], [2.22, 9.229, 23.648], [2.22, 3.982, 23.655], [4.395, 5.654, 12.962], [0.434, 0.335, 17.868], [9.217, 3.977, 23.653], [0.473, 9.556, 21.832], [3.963, 1.584, 21.649], [7.646, 8.925, 18.313], [2.219, 6.787, 23.595], [3.996, 0.764, 17.78], [7.469, 1.579, 21.646], [4.41, 1.632, 15.252], [9.95, 3.025, 18.83], [3.964, 6.105, 17.891], [1.419, 2.767, 16.019], [5.54, 4.791, 17.707], [0.744, 5.378, 17.728], [3.958, 6.832, 21.631], [9.186, 4.632, 18.184], [0.472, 8.079, 23.216], [5.722, 9.225, 23.643], [2.22, 0.175, 22.129], [7.47, 9.552, 21.825], [3.746, 8.814, 18.606], [9.377, 6.973, 17.538], [3.969, 9.556, 21.832], [2.158, 9.818, 17.86], [0.47, 2.832, 23.236], [3.937, 1.822, 19.597], [9.222, 6.782, 23.584], [0.472, 1.535, 19.579], [9.22, 5.413, 22.116], [2.22, 5.419, 22.12], [4.067, 7.072, 19.604], [5.501, 0.533, 19.957], [5.723, 3.979, 23.654], [5.777, 5.769, 19.838], [2.235, 0.313, 19.832], [5.718, 6.785, 23.582], [0.472, 1.584, 21.649], [7.47, 2.83, 23.232], [2.53, 5.66, 19.949], [9.299, 0.356, 19.823], [9.219, 9.222, 23.641], [6.821, 6.544, 17.586], [7.42, 2.545, 16.313], [9.222, 0.169, 22.125], [7.032, 0.984, 17.567], [7.469, 6.826, 21.628], [2.126, 1.59, 14.513], [2.128, 2.826, 19.273], [9.49, 5.665, 14.706], [6.595, 0.5, 12.642], [8.043, 6.64, 15.168], [3.756, 4.043, 16.762], [9.114, 0.294, 14.637], [7.506, 1.13, 14.249], [3.045, 4.615, 12.688], [1.643, 5.836, 12.35], [5.342, 9.682, 16.364], [8.003, 7.726, 16.492], [2.682, 10.398, 15.85], [9.183, 1.537, 16.221], [4.322, 3.427, 15.268], [0.051, 4.8, 12.367], [9.251, 9.791, 13.177], [5.984, 3.856, 15.714], [10.309, 2.894, 15.366], [0.47, 0.72, 11.783], [1.312, 8.07, 17.495], [8.804, 9.449, 16.0]]}, "structure_after_r2SCAN": {"cell_angstrom": [10.5, 10.5, 29.0], "elements": "O O Si Si Si Si O Si O O O Si O O O O O O O O Si Si Si Si O O O O O O O Si O O O O O O Si O Si O O O Si Si Si Si O O Si Si Si O O O Si O O O O O O Si Si Si O O O O O O Hf O O O Hf O Hf O O Hf Hf O Hf O O O O Hf O Hf Hf O O O O O O O O O O O O O O O O Hf O O Hf Hf O Hf O O O O Hf Hf Hf O Hf Hf Hf Hf O O O O O O Hf O O O O Hf Hf O O Hf O Al Ti O O Al O Al O O Ti O O Al Al O O Al O O O", "tags": "010000111110011101010010010000100010011011011011111011111011000100110000112111222221222122211122112221212111111212222112121212211211222112112121111111111111111111111", "positions_angstrom": [[1.488, 1.186, 7.145], [3.574, 1.401, 10.104], [5.208, 3.607, 6.489], [2.001, 6.512, 8.71], [0.108, 1.765, 7.839], [2.524, 10.424, 6.919], [7.101, 10.157, 11.039], [10.276, 9.876, 11.94], [3.328, 3.652, 11.218], [2.857, 1.546, 12.758], [7.017, 4.862, 18.03], [10.142, 4.735, 8.139], [2.964, 9.984, 8.438], [-0.172, 1.791, 14.326], [4.502, 9.517, 10.412], [8.06, 7.628, 10.636], [0.076, 7.246, 5.345], [8.823, 4.939, 16.123], [6.92, 10.474, 6.357], [2.607, 4.014, 13.971], [5.449, 0.636, 6.691], [6.545, 5.991, 6.63], [5.381, 6.083, 11.825], [3.738, 6.014, 6.354], [5.057, 3.62, 8.105], [6.701, 3.818, 10.116], [7.717, 6.801, 5.874], [5.443, 2.107, 6.012], [2.614, 6.814, 5.521], [1.752, 9.341, 5.987], [2.213, 7.203, 10.132], [5.653, 4.68, 9.168], [9.348, 0.839, 7.33], [1.266, 7.563, 7.714], [5.121, 9.947, 12.998], [9.539, 5.99, 7.319], [3.376, 6.123, 7.939], [3.166, 8.206, 12.368], [8.269, 3.804, 10.366], [9.103, 8.836, 6.46], [4.557, 8.906, 11.902], [0.325, 1.875, 9.44], [10.342, 3.314, 7.359], [9.576, 9.727, 10.49], [8.227, 6.487, 11.76], [9.23, 7.217, 6.274], [3.743, 2.142, 11.54], [4.016, 1.159, 16.114], [4.933, 5.565, 10.335], [8.901, 4.251, 8.997], [-0.008, 2.165, 11.0], [4.172, 0.146, 9.316], [1.883, 7.532, 11.684], [8.984, 5.069, 11.229], [8.836, 2.442, 11.013], [0.731, 8.573, 11.954], [0.173, 7.67, 16.804], [7.96, 9.428, 8.554], [0.588, 3.496, 11.708], [5.34, 2.018, 11.936], [6.523, 4.466, 6.063], [3.907, 4.44, 5.926], [3.986, 0.092, 6.171], [8.09, 9.236, 10.157], [1.427, 7.761, 6.097], [8.323, 10.082, 7.128], [6.9, 5.72, 12.27], [5.563, 7.673, 11.787], [5.176, 6.732, 6.164], [1.083, 5.178, 8.75], [6.45, 5.825, 8.281], [5.37, 0.556, 8.311], [5.384, 10.721, 18.432], [9.979, 4.601, 14.048], [7.091, 5.323, 21.735], [0.125, 7.234, 15.283], [8.511, 0.9, 17.734], [9.351, 6.685, 12.892], [7.092, 9.104, 23.114], [0.096, 7.857, 21.532], [3.591, 5.329, 21.744], [5.342, 6.44, 22.018], [3.589, 9.107, 23.119], [5.414, 9.246, 19.818], [5.342, 1.196, 22.026], [0.091, 5.328, 21.744], [8.841, 2.558, 23.506], [4.239, 4.457, 18.773], [1.84, 2.563, 23.514], [3.591, 3.859, 23.138], [5.341, 2.56, 23.504], [2.249, 5.44, 18.174], [6.981, 8.028, 19.453], [8.532, 6.697, 19.786], [1.841, 10.255, 23.55], [1.841, 5.008, 23.557], [4.343, 5.566, 12.935], [0.082, 1.17, 17.807], [8.838, 5.003, 23.556], [0.094, 10.582, 21.734], [3.584, 2.61, 21.551], [7.346, 9.799, 18.284], [1.84, 7.813, 23.497], [3.67, 1.66, 17.679], [7.09, 2.605, 21.549], [4.146, 2.435, 15.179], [9.593, 3.934, 18.724], [3.635, 7.063, 17.787], [1.155, 3.23, 15.998], [5.162, 5.773, 17.521], [0.474, 6.274, 17.654], [3.579, 7.858, 21.533], [8.958, 5.628, 18.171], [0.093, 9.105, 23.119], [5.343, 10.251, 23.546], [1.841, 1.201, 22.032], [7.091, 10.578, 21.728], [3.389, 9.759, 18.541], [9.098, 7.802, 17.346], [3.59, 10.582, 21.734], [1.827, 10.698, 17.729], [0.091, 3.858, 23.138], [3.549, 2.746, 19.485], [8.842, 7.808, 23.486], [0.124, 2.449, 19.475], [8.841, 6.439, 22.018], [1.841, 6.445, 22.023], [3.704, 8.023, 19.511], [5.12, 1.508, 19.891], [5.344, 5.005, 23.556], [5.4, 6.726, 19.732], [1.904, 1.287, 19.738], [5.339, 7.811, 23.484], [0.093, 2.61, 21.551], [7.091, 3.856, 23.134], [2.185, 6.618, 19.83], [8.942, 1.311, 19.738], [8.84, 10.248, 23.544], [6.456, 7.497, 17.429], [7.164, 3.566, 16.57], [8.843, 1.195, 22.027], [6.727, 1.897, 17.663], [7.09, 7.852, 21.53], [1.828, 2.127, 14.401], [1.762, 3.781, 19.188], [9.304, 6.221, 14.682], [6.4, 0.658, 12.449], [7.871, 7.347, 15.025], [3.376, 5.126, 16.456], [8.961, 0.613, 14.404], [7.427, 1.226, 13.792], [2.866, 4.748, 12.429], [1.515, 5.986, 12.24], [5.132, 10.556, 16.352], [7.682, 8.476, 16.308], [2.488, 11.081, 15.766], [8.746, 2.373, 16.178], [3.974, 4.227, 15.104], [-0.07, 4.994, 12.41], [9.38, 9.867, 13.251], [5.666, 4.578, 15.721], [10.026, 3.396, 15.404], [0.456, 0.85, 11.809], [1.003, 8.951, 17.285], [8.541, 10.183, 15.945]]}, "run_times": ["melt and quench of 2 cells with the learned potential PET-MAD, 64 runs (165 atoms): 2,324 to 6,083 s each on 4 vCPUs (AMD EPYC, Intel Xeon).", "r²SCAN relaxation, 128 runs (165 atoms): 109 to 715 s each on 16 vCPUs (AMD EPYC, Intel Xeon).", "HSE06 single point, 4 runs (165 atoms): 461 to 932 s each on 16 vCPUs (AMD EPYC, Intel Xeon)."]}